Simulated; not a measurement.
{"formula": "Ho3Pt4", "space_group": "R-3", "property": "optical response and colour of a metal", "method": {"name": "r²SCAN", "program": "our DFT code", "known_error": "In our tests on 21 metals, its reflectance near 633 nm missed the measured one by 4 percentage points in the median, but by 19 to 28 in copper, TiN and AuAl₂, and in an earlier test by 38 in VN."}, "notes": ["The spectrum is that of independent particles, without local fields or spin–orbit coupling. The free electrons' damping isn't calculated, but taken as 0.1 eV. The transitions between bands are smeared by 0.1 eV, and their lifetimes, which would smooth peaks and dips, are left out.", "A reflectance is a flat surface's at normal incidence, and the colour is that of its mirror reflection in daylight. They and ε are means over polarisations. The film is free-standing and has that mean ε, and the sunlight is AM1.5G. The sphere is far smaller than the wavelength, and a value for a range is a mean over photon energy.", "The 4f electrons of Ho are held in the core, so every transition from or to them is missing.", "The lowest plasmon is taken as the first energy at which ε₁ rises through zero with an ε₂ under 2, or under 5 if that zero is sharp. The strongest peak of energy loss can lie far higher. Over 8 eV ε₁ often grazes zero, so the plasmon can be many eV wide, and another zero could have counted. Its energy hasn't been tested against measurement.", "The remaining notes are on the crystal's structure and ground state.", "Ho is calculated as trivalent, with its 4f electrons held in the core, so their moment and levels are left out. Its PAW file is pslibrary's, regenerated with an added f projector that was set by agreement with VASP.", "The ground state's values with spin–orbit coupling are our DFT code's without it, plus the changes that VASP finds in r²SCAN, since our DFT code can't add it with our PAW files that hold 4f electrons in the core."], "structure": {"cell": {"a": 13.073, "c": 5.674}, "sites": [["Ho", "18f", 0.0421, 0.2099, 0.2379], ["Pt", "3a", 0, 0, 0], ["Pt", "3b", 0, 0, 0.5], ["Pt", "18f", 0.0531, 0.2722, 0.7202]], "relaxed_in": "r²SCAN", "starting_structure": "a calculated one from the Materials Project"}, "values": {"unscreened_plasma_energy_of_free_electrons_eV": 2.99, "least_unscreened_plasma_energy_over_polarisations_eV": 2.84, "polarisation_of_plasmon_and_onset": "along c", "lowest_plasmon_eV": 12.79, "interband_onset_eV": null, "reflectance_percent": {"450 nm": 49, "550 nm": 56, "633 nm": 55, "650 nm": 56}, "permittivity_at_633_nm": {"ε1": -0.68, "ε2": 21}, "interband_ε2": {"0.5 eV": 69, "0.75 eV": 49, "1 eV": 42, "1.25 eV": 35, "1.5 eV": 28, "2 eV": 21, "3 eV": 13, "5 eV": 7.4}, "plasmonic_quality_−ε1/ε2_at_633_nm": 0.03, "colour_CIELAB": {"L*": 79, "a*": -2, "b*": 5, "C*": 6}, "sunlight_absorbed_by_an_opaque_piece_percent": 42, "daylight_through_a_10_nm_film_percent": 23, "width_of_hyperbolic_range_eV": 0.0, "absorption_of_a_small_sphere_in_water_um2_per_um3": {"400 to 700 nm": 16, "700 to 1350 nm": 4.7}, "mean_interband_ε2_from_800_to_2500_nm": 42}, "ground_state": {"method": "r²SCAN", "program": "our DFT code", "energy_above_hull_meV_per_atom": 0, "magnetic_order_without_4f_moments": "none"}, "notes_on_the_results": {"notes": ["The free electrons' plasma energy is 2.99 eV (2.8 across c and 3.3 along c). The plasmon is given for light polarised along c, where the crystal conducts best. That polarisation's ε₁ first rises through zero at 1.67 eV, but with an ε₂ of 20 that is too damped to count as a plasmon. The lowest zero that is sharp, or has little loss, is the plasmon at 12.79 eV.", "For light polarised along c, the ε₂ of the transitions between bands is already over 1 at 0.3 eV, the lowest energy that is looked at, so no onset is given. A clear window, in which it stays under 1 just above the plasmon, is looked for only where the plasmon lies under 5 eV.", "At 633 nm, by axis, ε is −2.9 + 21i across c and 3.9 + 20i along c. Depending on the polarisation, it reflects 57% across c and 51% along c, a contrast of 6 points.", "The absorption of a small sphere of it in water has no strong, clear peak between 0.5 and 5 eV, but rises to 65 μm² per μm³ by 5 eV. The sphere's plasmon needs ε₁ near −3.5 and a small ε₂.", "From 0.61 eV to 1.28 eV, ε₁ is negative for one polarisation and positive for another, and that is the widest of several such stretches. But to count as hyperbolic it has to be larger in size than ε₂ in both, and no such range is 0.05 eV wide. Within that stretch it comes nearest at 0.92 eV, where ε is 6.6 + 44i across c and −7.6 + 50i along c."]}, "run_times": {"this_property": ["Our DFT code, r²SCAN single point with independent-particle optics (14 atoms, 250 k-points, 151 empty bands): 90 min on 16 vCPUs (AMD EPYC)."]}}